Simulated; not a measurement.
{"formula": "Ba2SiO4", "space_group": "Pnma", "property": "point defect", "of": {"defect": "K on Ba's site", "site": ["Ba", "4c", 0.3389, 0.25, 0.9155]}, "method": {"name": "DD-RSH-CAM supercell at one k-point, with the atoms relaxed from where r²SCAN left them after a search in PBEsol, and corrected for its size, with r²SCAN's changes of energy in a larger supercell of 112 atoms", "program": "VASP 6.6.1, with our DFT code for the band gap and the permittivities, and pydefect 0.10.1 for the correction", "known_error": "Four deep acceptors' levels were 0.4 to 1.2 eV deeper than measured; those tests had no larger supercell and no relaxation in the hybrid."}, "notes": ["An element's sites are numbered in the order in which the structure lists them.", "The remaining notes are on the crystal's structure and ground state.", "The gap in r²SCAN is typically 20 to 30% too narrow, by our tests."], "caution": "Some of these results are doubtful; see the notes after them.", "structure": {"cell": {"a": 7.521, "b": 5.802, "c": 10.257}, "sites": [["Ba", "4c", 0.0086, 0.25, 0.1943], ["Ba", "4c", 0.3389, 0.25, 0.9155], ["Si", "4c", 0.272, 0.25, 0.5794], ["O", "4c", 0.1941, 0.25, 0.4291], ["O", "4c", 0.4885, 0.25, 0.584], ["O", "8d", 0.1929, 0.0189, 0.6498]], "relaxed_in": "r²SCAN", "starting_structure": "a calculated one from the Materials Project"}, "values": {"stable_charges": null, "transition_levels": null}, "ground_state": {"method": "r²SCAN", "program": "our DFT code", "energy_above_hull_meV_per_atom": 0, "magnetic_order": "none"}, "notes_on_the_results": {"notes": ["Charges from +1 to −1 were calculated, in a supercell of 56 atoms whose images lie 9.5 Å apart. There, at one mean-value k-point, away from Γ, VASP relaxed 43 defect structures with PBEsol, and then, with r²SCAN, the best at each charge that the defect held. A relaxation stops, often at its first step in the second functional, once it is predicted to gain under 4 meV more in the first or 8 meV in the second, and that gain is counted. One that runs out of steps may have up to 50 meV left. The size correction (after Kumagai and Oba) uses a static permittivity of 12.5 to 18.2 by axis. Each of two sites of Ba had its own search through the charges. The numbers here are for the site Ba2, on which the defect costs least in r²SCAN, to within 0.05 eV, at a charge of 0.", "VASP then relaxed the perfect cell and four of the defect's structures in DD-RSH-CAM, on the same lattice. The perfect cell's atoms moved by up to 0.06 Å, which gained 0.24 eV, and the defect's structures were given the same moves beforehand. The valence-band top is the perfect cell's highest level, moved by r²SCAN's step from its k-point to the true top. The gap of 8.21 eV is DD-RSH-CAM's by our DFT code on r²SCAN's structure, plus the 0.03 eV by which relaxing widened it at the cell's k-point. DD-RSH-CAM's share of exact exchange falls from 100% at short range to 30% at long range, which is the inverse of the crystal's electronic permittivity, and is half way between at 0.3 Å.", "With r²SCAN, VASP also relaxed the states that are stable or nearly so in a larger supercell, of 112 atoms whose images lie 12.7 Å apart, and corrected them likewise. That changed their energies by +0.03 eV at 0 and +0.03 eV at −1. DD-RSH-CAM wasn't run in that cell, and its energies at those charges are given the same changes.", "Its levels in DD-RSH-CAM aren't settled, since not every run finished soundly.", "Counting from the valence-band top, the study from r²SCAN's energies, in HSE06's gap of 6.4 eV, has (0/−1) at 1.12 eV. That puts (0/−1) 5.30 eV below HSE06's conduction-band bottom. That study's energy at a charge of 0 isn't plain r²SCAN's, whose self-interaction tends to spread a carrier. The trapped hole's energy is taken from its orbital, as calculated in the same structure without that carrier.", "These further numbers aren't settled. Another state at a charge of 0 isn't counted, since in the hybrid even the atoms far from the defect moved a long way. If it is counted, then by DD-RSH-CAM's own states, at +1, 0 and −1, (+1/0) lies 1.49 eV above the valence-band top, and (0/−1) lies 1.97 eV above the valence-band top."]}, "run_times": {"this_property": ["Our DFT code, r²SCAN DFPT permittivity and Born charges with their ground state (28 atoms, 24 k-points, further k-points of its own for the field's response): 16 s on 16 vCPUs (AMD EPYC).", "Our DFT code, RPA@r²SCAN dielectric matrix at one q-point with its ground state (28 atoms, 2 k-points, 1,867 empty bands, 150 eV screening cutoff): 66 s on 16 vCPUs (AMD EPYC).", "Our DFT code, DD-RSH-CAM single point (28 atoms, 18 k-points): 56 s on 16 vCPUs (AMD EPYC 9R45).", "Our DFT code, DD-RSH-CAM's screened stand-in single point with band energies (28 atoms, 18 k-points, bands at 7 k-points): 2.6 min on 16 vCPUs (AMD EPYC).", "Our DFT code, r²SCAN single point (28 atoms, 24 k-points): 45 s on 4 vCPUs (AMD EPYC 7571).", "Our DFT code, HSE06 single point with band energies (28 atoms, 18 k-points, bands at 7 k-points): 2.0 min on 16 vCPUs (AMD EPYC 9R45).", "Our DFT code, r²SCAN single point with band energies (28 atoms, 54 k-points, bands at 4 k-points): 20 s on 4 vCPUs (Intel Xeon 6975P-C).", "Our DFT code, r²SCAN DFPT Γ-point phonons, permittivity and Born charges with their ground state (28 atoms, 24 k-points, further k-points of its own for the field's response): 4.1 min on 4 vCPUs (Intel Xeon 6975P-C).", "pydefect, finite-size charge corrections, 63 runs: 2 to 4 s each on 4 vCPUs, summing to 2.8 min.", "Its runs, timed or not, include those on the perfect crystal, and the semilocal search for the defect's structures."]}}